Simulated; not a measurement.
{"formula": "KTbS2", "space_group": "R-3m", "property": "point defect", "of": {"defect": "K on Tb's site"}, "method": {"name": "HSE06 supercell at one k-point, with the atoms held where r²SCAN+rVV10 left them after a search in PBEsol, and corrected for its size", "program": "VASP 6.6.1, with our DFT code for the band gap and the permittivities, and pydefect 0.10.1 for the correction", "known_error": "This sort of defect wasn't checked systematically, but donors' levels deeper than 0.1 eV were 0.3 eV from measured ones on average, and anion vacancies' 0.5 eV; it binds localised holes less deeply than our study in r²SCAN, by up to 2 eV in the widest gaps."}, "notes": ["Charges from +2 to −2 were calculated, in a supercell of 48 atoms whose images lie 11.1 Å apart. There, at one mean-value k-point, away from Γ, VASP relaxed 14 defect structures with PBEsol, and then, with r²SCAN+rVV10, the best at each charge that the defect held. A relaxation stops, often at its first step in the second functional, once it is predicted to gain under 4 meV more in the first or 8 meV in the second, and that gain is counted. One that runs out of steps may have up to 50 meV left. The size correction (after Kumagai and Oba) uses a static permittivity of 7.0 to 13.4 by axis.", "This K has no valence electron left to give once the defect's charge is −2, so at 0 the further holes are on the host's atoms. Only the nearest neighbours are listed, so longer bonds may be left out.", "The remaining notes are on the crystal's structure and ground state.", "Tb is calculated as trivalent, with its 4f electrons held in the core, so their moment and levels are left out. Its PAW file is pslibrary's, regenerated with an added f projector that was set by agreement with VASP.", "The gap in r²SCAN+rVV10 is usually too narrow, but the 4f levels that are left out, above all Pr's and Tb's, can really lie inside a wide gap, and make the real one narrower still."], "caution": "Some of these results are doubtful; see the notes after them.", "structure": {"cell": {"a": 4.037, "c": 21.801}, "sites": [["K", "3a", 0, 0, 0], ["Tb", "3b", 0, 0, 0.5], ["S", "6c", 0, 0, 0.2351]], "relaxed_in": "r²SCAN+rVV10", "starting_structure": "a measured one from the Crystallography Open Database"}, "values": {"host_band_gap_eV": 3.2, "stable_charges": null, "transition_levels": [{"charges": "0/-1", "above_valence_band_eV": null, "below_conduction_band_eV": null}, {"charges": "-1/-2", "above_valence_band_eV": null, "below_conduction_band_eV": null}]}, "ground_state": {"method": "r²SCAN+rVV10", "program": "our DFT code", "energy_above_hull_meV_per_atom": 0, "magnetic_order_without_4f_moments": "none"}, "notes_on_the_results": {"notes": ["VASP then ran HSE06 on three of the defect's structures and on the perfect cell, with the atoms held. Those are the states that were stable in r²SCAN or might become so, and the hybrid hasn't tested any other charge. The valence-band top is the perfect cell's highest level, moved by r²SCAN's step from its k-point to the true top, and the gap of 3.2 eV is HSE06's by our DFT code. The 4f electrons of Tb are held in the core, so any band edge, level or trapping that they would bring is left out.", "As the Fermi level rises through the gap, the defect's charge seems to go from 0 to −1, then −2. (0/−1) isn't settled: at a charge of −1, the study in r²SCAN, with self-interaction taken out, traps its hole, and the hybrid binds it less than that study does, and by under 0.6 eV if at all, on a structure from that study. The charge of 0 may not be stable at all, since the state at a charge of −1 may lie lower. (−1/−2) isn't settled: at a charge of −1, the study in r²SCAN, with self-interaction taken out, traps its hole, and the hybrid binds it less than that study does, and by under 0.6 eV if at all, on a structure from that study. Whatever that state's energy, the charges 0 and −2 cross 0.53 eV above the valence-band top and 2.67 eV below the conduction-band bottom. No positive state was found to be stable in the gap.", "Counting from the valence-band top, the study from r²SCAN+rVV10's energies, in the same gap, has (0/−1) not settled; (−1/−2) at 0.98 eV. That study's energy at a charge of −1 isn't plain r²SCAN's, whose self-interaction tends to spread a carrier. The trapped hole's energy is taken from its orbital, as calculated in the same structure without that carrier.", "At a charge of −2, it has 6 S at 3.01 Å, where Tb had 6 S at 2.77 Å. At a charge of 0, it has 6 S at 2.80 to 3.05 Å, where Tb had 6 S at 2.77 Å, and lies 0.5 Å off the site, and 2 S atoms have moved 0.8 Å off their sites, and two S have formed a bond of 2.16 Å.", "With self-interaction taken out, the study in r²SCAN traps a hole 0.98 eV from the valence-band top, at a charge of −1. Methods can differ by half an eV or more on such a carrier, even on one structure.", "These further numbers aren't settled. A state at a charge of −1 isn't counted, since a carrier is bound less than in r²SCAN with its self-interaction taken out. If it is counted, then by HSE06's own states, at 0, −1 and −2, (0/−1) lies 0.48 eV above the valence-band top, and (−1/−2) lies 0.57 eV above the valence-band top. The energy of so spread a hole depends on the cell. At its one k-point, the perfect crystal's highest filled level lies 0.21 eV below the valence-band top, and the hole gains up to 0.11 eV by exchange with itself.", "HSE06 often makes so wide a gap too narrow, by a few tenths of an eV or, in the widest, by over 2 eV, so levels may lie further from one edge or both than is given, and one just inside the true gap may be missed."]}, "run_times": {"this_property": ["Our DFT code, r²SCAN single point, 2 runs (4 atoms): 6 s (108 k-points) and 8 s (400 k-points) on 4 vCPUs (AMD EPYC).", "Our DFT code, r²SCAN single point with band energies, 3 runs (4 atoms): from 5 s (108 k-points, bands at 8 k-points) to 7 s (196 k-points, bands at 4 k-points) on 4 vCPUs (AMD EPYC), summing to 19 s.", "Our DFT code, HSE06 single point (4 atoms, 108 k-points): 12 s on 16 vCPUs (AMD EPYC).", "Our DFT code, r²SCAN DFPT Γ-point phonons, permittivity and Born charges with their ground state (4 atoms, 108 k-points, 256-point k-mesh for the field's response in a reduced basis, 400-point k-mesh for the sum of the electric susceptibility): 2.7 min on 4 vCPUs (AMD EPYC).", "pydefect, finite-size charge corrections, 19 runs: 2 to 4 s each on 4 vCPUs, summing to 54 s.", "Its runs, timed or not, include those on the perfect crystal, and the semilocal search for the defect's structures."]}}